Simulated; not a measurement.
{"film": "amorphous In–Ga–Zn oxide (In:Ga:Zn = 2:1:3)", "defect": "two H in an oxygen vacancy", "method": "Plane-wave PAW DFT in VASP 6.6.1, with the potentials In_d, Ga_d_GW, Zn, O and H, at 450 eV, in a periodic amorphous cell of about 72 metal atoms, made self-consistent at the one k-point (¼, ¼, ¼). Each run begins with a rough one in PBEsol, which in a charged cell gives a BRMIX warning, as it starts from neutral atoms. Every run is a single point at a structure that r²SCAN relaxed in our DFT code, in a cell that a learned potential had quenched. A defect's structure is a minimum from a search about one site. It needn't be the lowest there, nor its charge the stable one. The cell has one defect for about 100 O, and a uniform background cancels any charge. Its O are matched to the perfect film's by the least movement, which also names any vacant site, and a distance from the defect is from the nearest of that site and its H. r²SCAN and LAK are meta-GGAs, and HSE06 is a screened hybrid. A quadrupole coupling, as NMR sees it, is C_Q = eQV_zz/h, where V_zz is the largest principal value in size of the electric field gradient at the nucleus, with the atoms at rest and no spin. η is that tensor's asymmetry, from 0 to 1, and near 1 the sign of C_Q means little. Q is 2.85783 for ²H, −25.58 for ¹⁷O, 772 for ¹¹⁵In, 107 for ⁷¹Ga and 122 for ⁶⁷Zn, in mb (Pyykkö, Mol. Phys. 116, 1328, 2018), the last good to 8%. The cores are frozen, so their polarisation is left out. The atoms described are any H, any hydroxyl's O, the nearest metal to any H on metal and, where electrons are trapped, the nearby metal or pair of metals whose spheres gain most s electrons in r²SCAN. Beside an H, those must also match the metals that hold the electrons in our DFT code. If that leaves no O or no metal, the most changed one is added, which is that within 4 Å whose 1s level the defect moves most, up or down. In, Ga and Zn count as bonded to O within 2.65, 2.35 and 2.5 Å, and to H within 2.45, 2.2 and 2.25, and H to O within 1.3.", "film's_making": "The film is modelled by 7 cubic, periodic and stoichiometric cells of 162 atoms, with no surface and no hydrogen of their own. A learned potential cooled each from a melt, at 10 K/ps from 1,900 to 700 K, at no pressure. 3 more of this film's cells were dropped for beginning to crystallise. r²SCAN relaxed the cells to zero pressure, though a cube keeps a shear stress of about 1 GPa, and aged them: it put a vacancy (neutral, and +2) or a proton at each O, or a hydride beside each metal atom, relaxed, undid that and relaxed again, and kept any form that was over 0.04 eV lower with no O–O or metal–metal bond. A wider search can still find lower ones. A sputtered or ALD film isn't made so, and its structure may differ.", "known_errors": "Against PySCF's r²SCAN with all electrons in 11 small molecules, the gradients at In, Ga and Zn were on average 10 to 12% too small with the usual potentials, and 2 to 4% with semicore ones, which free the next s and p shells. With either they were about 4% too small at O, and 3% too large at H. In four cells of amorphous InGaZnO₄, semicore potentials raised In's by 10%, Ga's by 9% and Zn's by 4%. No value here is corrected for that. In five defects' cells with the usual potentials, a cutoff of 600 eV or four k-points moved an element's in r²SCAN by under 1% on average. No larger cell was tried, and no second code has repeated a film.", "lab_check": "Against seven measured couplings of Zn, Ga and O in crystalline oxides and hydroxides, r²SCAN's median miss was 20%, which misses our bar of 15%, LAK's 20% and HSE06's 18%. r²SCAN's were 20 to 26% too small at three Ga, 43% at the one Zn, and up to 17% too large at three O. With semicore potentials, which we tried afterwards, its median miss was 18%. We found none at In or H, or in a film.", "series": "Quadrupole couplings: pairs of H in oxygen vacancies in amorphous In–Ga–Zn oxide (In:Ga:Zn = 2:1:3)", "cell": {"name": "cell 7, site 161", "atoms_with_no_defect": "In24 Ga12 Zn36 O90", "side_Å": 12.76, "film's_density_g/cm³": 6.06}, "charge": "+2", "hydrogen_is": "one H on metal and a hydroxyl", "metals_about_the_vacant_site_in_the_perfect_film": "In2Zn2", "atoms_within_4_Å_of_the_defect_or_described_below,_by_their_numbers_in_this_cell,_xyz_in_Å": "the vacant site: -0.30 -0.20 0.17; H 161: 0.00 0.00 0.00; H 162: -2.07 0.11 -1.92; O 94: -1.62 -0.51 -2.55; O 150: -2.54 1.19 -0.64; In 11: 0.60 0.17 -1.85; In 9: -0.71 1.80 0.47; Zn 43: -2.54 -0.38 -4.33; Zn 63: -3.46 -0.48 0.08; Zn 44: -2.14 -2.45 -2.16; Zn 56: 0.50 -1.89 1.94; O 138: 2.39 1.10 -0.88; O 96: -0.03 2.31 -1.58; O 93: -0.79 1.34 2.46; Zn 61: 2.35 1.07 1.16; O 121: 1.07 -1.83 -1.86; O 117: 2.12 -0.75 2.04; O 75: -2.90 -2.40 -0.36; O 120: -2.82 -0.68 1.93; O 103: -4.55 -0.28 -3.76; O 133: 1.22 2.73 1.04; In 20: -1.87 3.32 -1.83; O 100: 0.48 -3.39 0.78; Zn 36: -3.80 2.08 -4.17; O 97: -5.13 0.67 -0.05; O 113: -2.18 3.18 -3.86; Ga 24: -2.51 0.89 2.91; Zn 60: -1.49 -3.71 0.43; Zn 57: 1.94 -3.13 -0.69; O 137: -2.77 1.18 -5.47; O 111: 1.26 0.62 -3.77; In 0: -4.10 2.51 0.29; In 21: -5.91 0.63 -2.04; In 12: 1.76 3.32 -1.06; O 112: -3.89 -3.23 -2.95; Ga 30: -5.17 -1.99 -3.29; O 98: -5.18 2.36 -3.00", "nuclei": [{"nucleus": "²H of atom 161", "is": "an H on metal", "neighbours_(and_how_many_O_each_metal_has)": "In at 1.95 Å (5 O), In at 1.99 Å (5 O); nearest O at 2.78 and 2.80 Å", "C_Q_MHz": {"r²SCAN": -0.028, "LAK": -0.029, "HSE06": -0.029}, "η": {"r²SCAN": 0.9, "LAK": 0.93, "HSE06": 0.89}}, {"nucleus": "²H of atom 162", "is": "a hydroxyl's H", "neighbours_(and_how_many_O_each_metal_has)": "nearest O at 0.997 and 1.74 Å; its O has Zn at 2.01 Å (4 O), Zn at 2.05 Å (4 O), In at 2.42 Å (5 O)", "C_Q_MHz": {"r²SCAN": 0.202, "LAK": 0.2, "HSE06": 0.202}, "η": {"r²SCAN": 0.02, "LAK": 0.02, "HSE06": 0.02}}, {"nucleus": "¹⁷O of atom 94", "is": "a hydroxyl's O", "neighbours_(and_how_many_O_each_metal_has)": "Zn at 2.01 Å (4 O), Zn at 2.05 Å (4 O), In at 2.42 Å (5 O); H at 0.997 Å", "from_the_defect_Å": 1.0, "in_the_perfect_film": "Zn at 1.92 Å (4 O), Zn at 1.95 Å (4 O), In at 2.23 Å (6 O), Zn at 2.37 Å (5 O)", "moved_from_there_Å": 0.16, "in_the_perfect_film_in_r²SCAN": {"C_Q_MHz": 3.74, "η": 0.37}, "C_Q_MHz": {"r²SCAN": -4.19, "LAK": -4.43, "HSE06": -4.27}, "η": {"r²SCAN": 0.25, "LAK": 0.2, "HSE06": 0.28}}, {"nucleus": "¹¹⁵In of atom 11", "is": "the nearest metal to an H on metal", "neighbours": "O at 2.06, 2.07, 2.24, 2.25 and 2.42 Å; H at 1.95 Å; nearest metal In at 3.12 Å", "from_the_defect_Å": 1.95, "in_the_perfect_film": "O at 2.09, 2.12, 2.17, 2.23, 2.26 and 2.35 Å; nearest metal In at 3.21 Å", "moved_from_there_Å": 0.22, "in_the_perfect_film_in_r²SCAN": {"C_Q_MHz": 170, "η": 0.37}, "C_Q_MHz": {"r²SCAN": 277, "LAK": 275, "HSE06": 291}, "η": {"r²SCAN": 0.26, "LAK": 0.26, "HSE06": 0.25}}], "other_atoms_within_4_Å": {"columns": "the atom (and its neighbours), its distance from the defect in Å, C_Q in MHz in the perfect film in r²SCAN, the same here in r²SCAN, LAK and HSE06, and η here in r²SCAN", "rows": ["O 150 (In3Zn) 1.74 -1.86 -1.35 -1.33 -1.37 0.23", "In 9 (5 O and 1 H, was 6 O) 1.99 -158 -165 -163 -174 0.60", "Zn 43 (4 O) 2.51 32.8 23.2 23.5 23.8 0.46", "Zn 63 (4 O, was 5 O) 2.51 -16.1 -15.8 -16.1 -16.4 0.43", "Zn 44 (4 O) 2.57 24.2 -22.8 -23.1 -23.5 0.86", "Zn 56 (3 O, was 4 O) 2.57 -17.6 43.9 44.8 44.6 0.39", "O 138 (In2GaZn) 2.78 -2.85 -2.48 -2.35 -2.57 0.76", "O 96 (In4) 2.80 2.01 2.37 2.19 2.48 0.32", "O 93 (In2Ga) 2.80 3.95 3.68 3.38 3.90 0.36", "Zn 61 (4 O) 2.83 18.8 15.4 15.7 15.6 0.35", "O 121 (InGaZn) 2.83 4.83 5.03 4.63 5.27 0.41", "O 117 (InGaZn2) 3.03 2.72 2.11 2.04 2.16 0.77", "O 75 (Zn4) 3.07 2.05 2.18 2.19 2.18 0.81", "O 120 (Ga2Zn) 3.11 5.49 5.09 4.65 5.31 0.69", "O 103 (InGaZn2, was InGaZn3) 3.12 -1.07 0.64 0.54 0.75 0.77", "O 133 (In3Zn) 3.17 2.13 2.10 1.97 2.21 0.51", "In 20 (6 O) 3.21 208 273 269 288 0.73", "O 100 (Zn4) 3.35 -2.52 -2.47 -2.46 -2.49 0.64", "Zn 36 (3 O, was 4 O) 3.46 49.2 50.4 51.0 51.4 0.78", "O 97 (In3Zn, was In3) 3.62 3.49 1.16 1.08 1.17 0.44", "O 113 (In2Zn2) 3.63 -3.07 -3.07 -2.87 -3.23 0.90", "Ga 24 (4 O) 3.68 -6.4 -9.3 -9.3 -9.8 0.76", "Zn 60 (4 O) 3.72 13.7 -15.4 -15.6 -15.8 0.69", "Zn 57 (4 O) 3.75 -25.5 -27.1 -27.3 -28.3 0.12", "O 137 (Zn4) 3.78 1.65 1.31 1.34 -1.34 0.94", "O 111 (InGaZn) 3.84 4.85 4.97 4.52 5.24 0.50", "In 0 (6 O, was 5 O) 3.84 103 89 89 94 0.63", "In 21 (6 O) 3.88 213 168 166 176 0.57", "In 12 (6 O) 3.91 -193 -213 -213 -224 0.89", "O 112 (InGaZn2) 3.94 3.30 3.22 3.04 3.33 0.22", "Ga 30 (4 O) 3.99 -15.5 -15.6 -15.6 -16.4 0.80", "O 98 (InGaZn) 3.99 5.33 5.65 5.30 5.89 0.32"]}, "run_times": ["r²SCAN ground state, with core levels and field gradients, in VASP, 2 runs (162 to 163 atoms): 465 to 684 s each on 16 vCPUs (AMD EPYC, Intel Xeon).", "LAK ground state, with core levels and field gradients, in VASP (163 atoms): 724 s on 16 vCPUs (AMD EPYC).", "HSE06 ground state, with core levels and field gradients, in VASP (163 atoms): 3,665 s on 16 vCPUs (AMD EPYC)."]}